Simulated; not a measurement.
{"material": "amorphous SiO₂/largely crystalline HfO₂ with an oxide layer of 75% Lu and 25% Zr", "family": "dipole layers between amorphous silica and largely crystalline hafnia", "design": {"dopant": "Lu", "codopant": "Zr", "share": 25}, "added_cations_1e14_per_cm2": {"Lu": 5.44, "Zr": 1.81}, "method": "Learned potentials made this structure. NEP89 quenched the two films, and PET-MAD relaxed them, and then, with every mass set to 25 u, melted the middle of the stack at 5000 K, held it at 3200 K for 4.5 ps, cooled it to 1400 K in 9 ps and then to 100 K, and relaxed it. r²SCAN at 500 eV (PAW, Γ point, dipole correction) then relaxed it for up to 12 steps, towards 0.12 eV/Å. Atoms tagged 0 stayed where the potentials put them, and those tagged 2 moved as one body. The undoped stacks' and crystalline oxides' values were calculated beforehand in the DFT code, with the same PAW files. A threshold shift is the vacuum step of a blank, which is the same stack with a layer of HfO₂, less this stack's.", "check_against_measurements": "This method missed its check: for six elements, differences between mean shifts were 0.32 V off, where 0.25 was allowed and predicting no change gives 0.44. That supports a large change's direction, and not its size. The other quantities are unchecked. No measured shift was compared for Lu. No measured shift was compared for Zr.", "limits": "There is no silicon channel, gate metal or fixed charge, and the layer was put at the interface by hand. The potentials have no explicit long-range electrostatics. PET-MAD's energies favour large dipoles more than r²SCAN's do, so it probably exaggerates differences between layers. The slab's free faces can set its gap. The melt's height is fixed by an assumed volume for each oxide, which the added thickness mostly repeats.", "note": "This is one small glass. Its step scatters from glass to glass by 0.6 to 1.2 V, depending on the layer, so only the mean of many is a prediction. A state's shares are as the DFT code divides it among the atoms, and another division would give other shares.", "zero_of_the_shifts": "The blank only adds HfO₂ to HfO₂, which should shift nothing, yet its vacuum step lies 0.26 ± 0.05 V from that of the stack with no layer, for an unknown cause. So the zero of these shifts is unsure by about that much, and those from the blank were mostly more negative than the measured ones. This layer's mean shift is negative from the blank and positive from the stack with no layer, so the calculation doesn't show which way it moves a threshold.", "threshold_shift_of_all_cells_V": {"mean": -0.255, "standard_error": 0.071, "cells": 127, "mean_from_the_stack_with_no_layer": 0.009}, "r2SCAN": {"vacuum_step_hafnia_less_silica_eV": -0.376, "slab_gap_eV": 3.906, "highest_filled_state_shares": {"Si": 0.0, "O": 0.95, "Hf": 0.05, "Lu": 0.0, "Zr": 0.0}, "lowest_empty_state_shares": {"Si": 0.01, "O": 0.48, "Hf": 0.38, "Lu": 0.03, "Zr": 0.11}, "threshold_shift_V": -1.097, "largest_force_left_eV_per_angstrom": 0.085, "dopants": {"Lu": {"effective_coordination_number": 4.7, "oxygen_bond_angstrom": 2.163, "share_of_its_oxygens_on_Si": 0.55, "share_of_its_oxygens_on_Hf": 0.41}, "Zr": {"effective_coordination_number": 3.89, "oxygen_bond_angstrom": 2.002, "share_of_its_oxygens_on_Si": 0.12, "share_of_its_oxygens_on_Hf": 0.62}}, "Si_O_Si_bridges": 42, "oxygens_on_one_Si": 12, "O_O_bonds": 0}, "structure_from_the_learned_potentials": {"cell_angstrom": [10.5, 10.5, 29.0], "elements": "Si Si O O O O O Si O O Si O O O Si O O O Si O O Si Si O O O O Si O O O O Si O Si O Si O Si O O O O O Si O Si Si Si O O Si Si O O O O O O Si O O O O O Si O Si Si O Si O O O O Hf O Hf Hf Hf O O O O O O Hf Hf Hf O O O Hf Hf Hf O O O O O Hf O O O O Hf Hf O O Hf O Hf O O O Hf Hf O O O Hf Hf O O Hf O Hf Hf O Hf O Hf O O O O O O O O O O O O Lu O O O Zr Lu Lu Lu O O Lu O O O O O O Lu O O Zr", "tags": "000111010100000011001001000110110001111011011111100000000101101100010110222122122112112112122112112122221111222212121212121111222122111111112222111111111111111111111", "positions_angstrom": [[7.484, 8.54, 6.148], [7.099, 0.85, 6.137], [1.597, 6.34, 5.806], [5.716, 0.703, 12.109], [5.047, 4.414, 11.835], [9.369, 10.007, 11.947], [4.735, 9.194, 8.815], [6.25, 7.893, 13.81], [6.748, 2.186, 5.271], [6.807, 5.998, 20.191], [2.865, 2.581, 6.274], [6.34, 3.605, 7.381], [8.898, 7.745, 6.195], [1.711, 3.65, 5.837], [1.023, 4.974, 6.448], [5.766, 0.5, 7.037], [2.689, 3.47, 12.406], [8.477, 3.872, 12.946], [5.43, 6.338, 5.912], [4.28, 2.982, 5.633], [5.198, 2.377, 10.133], [6.027, 9.98, 8.287], [9.657, 0.68, 7.967], [10.166, 2.384, 11.647], [5.428, 6.012, 7.527], [2.886, 7.628, 7.763], [1.308, 4.886, 8.05], [3.645, 4.736, 12.639], [1.241, 6.233, 10.42], [9.919, 5.189, 6.256], [6.6, 0.248, 9.594], [8.871, 5.749, 16.026], [6.574, 5.019, 8.164], [10.076, 2.051, 8.762], [5.82, 3.424, 5.84], [1.575, 3.031, 9.988], [6.286, 1.323, 10.748], [8.828, 0.792, 17.23], [2.146, 7.302, 11.263], [6.456, 7.503, 5.482], [0.847, 0.477, 10.523], [9.047, 5.992, 10.31], [7.07, 8.876, 7.697], [7.677, 8.715, 13.934], [4.993, 3.96, 10.288], [6.343, 4.778, 9.749], [8.628, 2.349, 12.372], [4.952, 0.04, 13.377], [10.075, 9.84, 10.555], [3.097, 2.569, 7.873], [2.08, 8.963, 5.677], [1.762, 10.338, 6.507], [2.645, 7.499, 6.158], [8.332, 1.097, 7.157], [2.472, 10.2, 7.951], [7.482, 9.965, 5.337], [10.321, 6.966, 8.207], [2.741, 8.429, 10.208], [4.007, 6.961, 5.469], [10.32, 6.778, 9.819], [1.48, 8.003, 12.584], [2.395, 1.121, 5.753], [9.343, 10.115, 9.123], [3.672, 4.485, 9.511], [0.201, 0.15, 6.837], [9.241, 6.435, 7.085], [7.943, 5.784, 7.777], [0.354, 2.02, 10.186], [3.154, 8.936, 8.685], [10.429, 8.28, 10.46], [2.371, 3.792, 8.803], [5.884, 4.93, 5.184], [5.595, 4.26, 21.799], [5.597, 7.76, 21.793], [8.123, 0.767, 21.993], [0.346, 7.695, 19.718], [8.12, 7.765, 21.99], [4.339, 0.76, 23.376], [5.564, 1.029, 19.745], [9.588, 4.262, 23.388], [2.869, 7.757, 21.983], [3.448, 0.551, 13.486], [4.966, 5.918, 18.455], [0.348, 0.773, 21.795], [9.495, 3.004, 15.97], [3.758, 9.317, 16.532], [4.34, 4.258, 23.382], [0.209, 1.287, 16.087], [2.445, 9.454, 18.3], [5.628, 2.512, 23.756], [6.894, 2.468, 20.062], [0.344, 4.26, 21.805], [9.589, 7.763, 23.377], [4.593, 7.322, 16.903], [5.842, 4.337, 19.415], [3.189, 2.506, 23.811], [1.628, 9.31, 20.103], [10.136, 6.117, 18.537], [0.38, 9.515, 23.739], [5.075, 8.939, 13.276], [1.757, 9.511, 22.272], [0.346, 7.759, 21.795], [2.873, 0.763, 21.986], [3.19, 9.508, 23.797], [3.889, 8.154, 18.87], [2.682, 2.268, 18.552], [9.872, 7.288, 16.784], [6.538, 9.628, 20.042], [8.439, 6.018, 23.81], [9.592, 0.764, 23.38], [5.599, 0.77, 21.797], [1.753, 2.51, 22.285], [9.25, 6.335, 13.163], [5.628, 9.511, 23.744], [1.547, 6.052, 20.209], [7.005, 6.013, 22.282], [7.853, 9.58, 18.211], [8.12, 4.264, 22.002], [1.499, 0.762, 17.589], [3.19, 6.013, 23.808], [5.645, 7.606, 19.674], [7.007, 9.515, 22.28], [1.606, 2.705, 20.129], [0.408, 7.587, 15.125], [4.689, 0.6, 16.554], [4.408, 2.84, 19.481], [4.337, 7.758, 23.372], [1.752, 6.008, 22.284], [8.441, 9.514, 23.808], [0.56, 4.416, 19.485], [0.379, 6.015, 23.756], [7.004, 2.514, 22.287], [1.693, 3.868, 17.796], [3.756, 2.33, 16.642], [9.147, 8.662, 19.301], [5.751, 0.449, 14.819], [3.028, 6.334, 16.273], [6.659, 3.811, 17.707], [3.866, 0.486, 18.675], [5.67, 7.406, 15.255], [8.441, 2.513, 23.816], [5.628, 6.012, 23.748], [0.38, 2.51, 23.759], [2.869, 4.259, 21.999], [2.241, 6.805, 14.326], [1.482, 2.281, 14.927], [9.425, 3.396, 19.042], [7.629, 2.174, 11.091], [9.621, 4.863, 14.501], [1.845, 1.718, 12.972], [2.641, 4.092, 15.799], [9.89, 8.392, 13.34], [8.342, 1.435, 13.607], [6.406, 8.172, 17.913], [7.728, 5.536, 11.812], [3.808, 5.009, 14.202], [6.314, 0.68, 17.767], [6.395, 6.751, 12.724], [8.581, 8.774, 16.538], [3.147, 6.245, 12.097], [10.229, 10.4, 14.827], [8.038, 10.467, 15.008], [0.988, 8.224, 17.788], [1.089, 5.007, 14.581], [8.32, 2.808, 17.629]]}, "structure_after_r2SCAN": {"cell_angstrom": [10.5, 10.5, 29.0], "elements": "Si Si O O O O O Si O O Si O O O Si O O O Si O O Si Si O O O O Si O O O O Si O Si O Si O Si O O O O O Si O Si Si Si O O Si Si O O O O O O Si O O O O O Si O Si Si O Si O O O O Hf O Hf Hf Hf O O O O O O Hf Hf Hf O O O Hf Hf Hf O O O O O Hf O O O O Hf Hf O O Hf O Hf O O O Hf Hf O O O Hf Hf O O Hf O Hf Hf O Hf O Hf O O O O O O O O O O O O Lu O O O Zr Lu Lu Lu O O Lu O O O O O O Lu O O Zr", "tags": "000111010100000011001001000110110001111011011111100000000101101100010110222122122112112112122112112122221111222212121212121111222122111111112222111111111111111111111", "positions_angstrom": [[7.484, 8.54, 6.148], [7.099, 0.85, 6.137], [1.597, 6.34, 5.806], [5.799, 0.772, 12.142], [5.04, 4.681, 11.834], [9.308, 9.987, 11.863], [4.735, 9.194, 8.815], [6.2, 8.21, 13.934], [6.748, 2.186, 5.271], [6.81, 6.682, 20.208], [2.865, 2.581, 6.274], [6.34, 3.605, 7.381], [8.898, 7.745, 6.195], [1.711, 3.65, 5.837], [1.023, 4.974, 6.448], [5.766, 0.5, 7.037], [2.679, 3.801, 12.418], [8.507, 4.113, 12.853], [5.43, 6.338, 5.912], [4.28, 2.982, 5.633], [5.158, 2.476, 10.262], [6.027, 9.98, 8.287], [9.657, 0.68, 7.967], [10.171, 2.517, 11.613], [5.428, 6.012, 7.527], [2.886, 7.628, 7.763], [1.308, 4.886, 8.05], [3.646, 5.054, 12.652], [1.149, 6.28, 10.488], [9.919, 5.189, 6.256], [6.544, 0.328, 9.582], [9.018, 6.166, 16.036], [6.574, 5.019, 8.164], [10.076, 2.051, 8.762], [5.82, 3.424, 5.84], [1.61, 3.049, 9.995], [6.298, 1.408, 10.757], [8.875, 1.252, 17.29], [2.022, 7.458, 11.241], [6.456, 7.503, 5.482], [0.825, 0.541, 10.515], [8.912, 6.36, 10.35], [7.07, 8.876, 7.697], [7.61, 9.069, 14.03], [4.983, 4.068, 10.335], [6.346, 4.816, 9.747], [8.621, 2.585, 12.302], [4.95, 0.346, 13.457], [10.096, 9.9, 10.514], [3.097, 2.569, 7.873], [2.08, 8.963, 5.677], [1.762, 10.338, 6.507], [2.645, 7.499, 6.158], [8.332, 1.097, 7.157], [2.472, 10.2, 7.951], [7.482, 9.965, 5.337], [10.321, 6.966, 8.207], [2.756, 8.492, 10.203], [4.007, 6.961, 5.469], [10.291, 6.909, 9.821], [1.343, 8.2, 12.531], [2.395, 1.121, 5.753], [9.288, 10.145, 9.121], [3.677, 4.537, 9.495], [0.201, 0.15, 6.837], [9.241, 6.435, 7.085], [7.943, 5.784, 7.777], [0.361, 2.072, 10.177], [3.154, 8.936, 8.685], [10.662, 8.433, 10.258], [2.392, 3.809, 8.801], [5.884, 4.93, 5.184], [5.612, 4.949, 21.82], [5.614, 8.45, 21.813], [8.139, 1.456, 22.014], [0.345, 8.346, 19.753], [8.136, 8.454, 22.011], [4.355, 1.449, 23.397], [5.599, 1.691, 19.768], [9.605, 4.952, 23.409], [2.885, 8.446, 22.004], [3.475, 0.954, 13.462], [4.951, 6.529, 18.51], [0.365, 1.462, 21.816], [9.388, 3.402, 15.959], [3.77, 9.872, 16.581], [4.357, 4.947, 23.403], [0.174, 1.743, 16.151], [2.445, 10.052, 18.326], [5.645, 3.201, 23.777], [6.947, 3.13, 20.067], [0.361, 4.95, 21.826], [9.605, 8.453, 23.398], [4.549, 7.843, 16.959], [5.881, 4.995, 19.45], [3.206, 3.195, 23.832], [1.63, 9.966, 20.122], [10.131, 6.732, 18.595], [0.397, 10.204, 23.76], [4.946, 9.232, 13.52], [1.774, 10.2, 22.293], [0.363, 8.448, 21.815], [2.889, 1.452, 22.007], [3.206, 10.197, 23.818], [3.841, 8.723, 18.932], [2.706, 2.871, 18.593], [9.932, 7.759, 16.798], [6.547, 10.286, 20.071], [8.456, 6.708, 23.831], [9.609, 1.453, 23.401], [5.616, 1.46, 21.818], [1.769, 3.2, 22.306], [9.134, 6.604, 13.223], [5.645, 10.2, 23.765], [1.549, 6.709, 20.23], [7.021, 6.702, 22.302], [7.883, 10.136, 18.27], [8.137, 4.953, 22.023], [1.519, 1.365, 17.642], [3.207, 6.702, 23.829], [5.617, 8.274, 19.711], [7.024, 10.204, 22.301], [1.652, 3.36, 20.158], [0.482, 8.066, 15.143], [4.738, 1.134, 16.624], [4.45, 3.471, 19.478], [4.354, 8.447, 23.392], [1.769, 6.697, 22.305], [8.458, 10.203, 23.829], [0.597, 5.05, 19.504], [0.396, 6.704, 23.777], [7.021, 3.203, 22.308], [1.76, 4.486, 17.83], [3.788, 2.842, 16.641], [9.123, 9.298, 19.447], [5.752, 0.857, 14.859], [3.035, 6.82, 16.269], [6.727, 4.482, 17.751], [3.913, 1.077, 18.713], [5.727, 7.693, 15.396], [8.457, 3.202, 23.836], [5.645, 6.701, 23.769], [0.397, 3.199, 23.78], [2.886, 4.948, 22.02], [2.28, 7.23, 14.298], [1.448, 2.756, 14.966], [9.51, 3.976, 18.957], [7.642, 2.292, 11.025], [9.633, 5.137, 14.548], [1.808, 2.083, 13.047], [2.644, 4.548, 15.802], [9.79, 8.612, 13.422], [8.349, 1.655, 13.526], [6.33, 8.86, 17.935], [7.626, 5.841, 11.879], [3.839, 5.37, 14.204], [6.387, 1.381, 17.795], [6.31, 7.095, 12.812], [8.603, 9.208, 16.634], [3.114, 6.521, 12.088], [10.235, 10.853, 14.901], [8.029, 10.848, 15.062], [0.968, 8.845, 17.808], [1.078, 5.451, 14.567], [8.257, 3.291, 17.717]]}, "run_times": ["melt and quench of 2 cells with the learned potential PET-MAD, 64 runs (165 atoms): 2,137 to 4,841 s each on 4 vCPUs (AMD EPYC, Intel Xeon).", "r²SCAN relaxation, 127 runs (165 atoms): 140 to 736 s each on 16 vCPUs (AMD EPYC, Intel Xeon).", "HSE06 single point, 4 runs (165 atoms): 404 to 910 s each on 16 vCPUs (AMD EPYC, Intel Xeon)."]}